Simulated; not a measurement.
{"material": "amorphous Si₃N₄", "defect": "As in place of Si", "method": "These results are calculated by density functional theory, in the hybrid HSE06 unless a key names another functional. The film is modelled by 6 periodic cells, with no surface, which were chosen from 32 for a low energy, a wide gap and few dangling bonds. First learned NEP potentials quenched them from the melt at about 20 K/ps and a chosen density, with springs against gas molecules, and the learned PET-MAD-S 1.6 annealed those. r²SCAN then aged each by keeping whichever of over 100 local disturbances lowered it, and r²SCAN+rVV10 relaxed it to zero stress. Plain r²SCAN then relaxed its atoms once more. Each site is a random Si atom of a cell. The film only relaxes about the defect, and isn't melted or annealed with it, so an impurity that was there during growth may be bonded otherwise. Our plane-wave PAW DFT code relaxed each charge at fixed volume and spin, first in r²SCAN (500 eV) from distorted starts and from the neighbouring charges' structures, and then in HSE06 (450 eV) from the best of those, at Γ. Spin–orbit coupling and zero-point motion are left out. Charged cells have Kumagai and Oba's correction, and vertical levels that of Gake et al., both in our own code, with the film's dielectric constants from perturbation theory in r²SCAN, at Γ in one to three of its cells.", "known_error": "In our tests, mostly on vacancies, H and main-group guests in oxides and nitrides, a site's thermodynamic level in HSE06 moved by 0.05 eV in VASP at the same structures (root mean square), by 0.2 in a cell four times as large, and by 0.2 with 60% more starts, which moved a mean of six sites by 0.1. Most hardly moved, and a few by 1 eV or more. Those starts moved HSE06's vertical levels by 0.4 eV, and formation energies in both HSE06 and r²SCAN by 0.2, apart from two sites in Si₃N₄. Where we compared them, HSE06's gaps of such cells lay from about 1.5 eV under measured ones (SiO₂ and AlN) to about 1 over (Nb₂O₅), so whether a level near an edge is in a real film's gap isn't settled.", "check_against_measurements": "We found no measured level of an identified defect in an amorphous nitride. In HSE06, eleven vertical levels in amorphous oxides were 0.9 eV from measured absorption, photoemission and detrapping energies (root mean square), which misses our bar of 0.6, though an absorption also has the attraction that these leave out. The error in a change was 1.2 eV, against 2.1 for predicting none. HSE06's thermodynamic levels in two silicate glasses failed against redox potentials in melts: under 80% of pairs were in order, and changes were worse than predicting none. A melt compensates each charge and these cells don't, and the errors follow the defect's charge, by about 1 eV for each unit.", "definitions": "A level is the Fermi level at which two relaxed charges are equal in energy, whatever barrier lies between them. A vertical level keeps the atoms of its first charge, and has no attraction between electron and hole. Each method's edges are its own highest filled and lowest empty levels of the same cell with nothing added. They can be tail states, and they and the film's own traps can lie on the miscoordinated atoms that a fast quench leaves. U is the level at which a charge gains an electron less that at which it loses one. It is given only at sites where every carrier is on or beside the defect, and the spin on the As changes in both steps with no bond between anions made or broken, so its mean needn't be the difference of the mean levels. A carrier counts as spread if under about half of it lies in a sphere of 15 atoms' volume. So small a cell can't hold a shallow, hydrogen-like state. A state with no unpaired electron is spin-restricted. Each method has its own state of each charge, which is the lowest that it found, except that one with a spread carrier has to be 0.7 eV lower to count, and one with a carrier trapped elsewhere 0.5 eV. Charges that weren't tried can be lower, as the film itself can trap further carriers. A bond is any contact within 0.45 Å of the covalent radii's sum that no third atom bridges at over 80°. Formation energies have the Fermi level at the method's own valence edge, and exchange atoms with black As and Si. They leave out what the glass itself gained, where undoing the defect shows a gain. If the As held all the change, its formal valence would be the charge plus 4. An atom's spin or share is that in its Voronoi cell.", "charges_tried": ["+1", "0", "−1"], "site": "3 of 6", "place_angstrom": [5.66, 2.2, 0.15], "bonds_of_the_Si_that_was_there_in_r2scan": "N at 1.63, N at 1.74, N at 1.82, N at 1.93 Å", "the_host_cells_atoms_by_number_of_bonds_in_r2scan": {"N": {"2": 2, "3": 58, "4": 4}, "Si": {"4": 46, "5": 2}}, "structure_before_relaxing_made_from_the_r2scan_host": {"lattice_angstrom": [[10.363, -0.041, -0.136], [-0.044, 10.863, -0.003], [-0.137, -0.004, 10.615]], "positions_angstrom": {"N1": [3.04, 2.51, 8.43], "N2": [-0.09, 9.05, 1.24], "N3": [1.96, 9.87, 6.26], "N4": [-0.07, 11.38, 4.75], "N5": [0.28, 3.41, 8.57], "N6": [6.81, 1.57, 6.49], "N7": [0.49, 6.35, 8.91], "N8": [5.92, 7.85, 3.99], "N9": [4.31, 0.57, 6.84], "N10": [3.05, 3.86, 4.14], "N11": [4.93, 1.54, 4.39], "N12": [10.06, 4.34, 0.41], "N13": [9.51, 6.53, 1.94], "N14": [2.11, 1.58, 4.83], "N15": [7.26, 5.48, 0.38], "N16": [8.99, 7.84, 4.51], "N17": [4.69, 0.67, 9.92], "N18": [4.78, 9.0, 10.05], "N19": [0.64, 0.8, 7.42], "N20": [9.69, 5.72, 6.24], "N21": [2.15, 7.24, 5.91], "N22": [6.83, 2.34, 9.8], "N23": [4.6, 6.34, 0.4], "N24": [0.63, 3.12, 2.92], "N25": [9.13, 1.8, 0.97], "N26": [2.05, 4.66, 6.71], "N27": [8.69, 7.51, 9.84], "N28": [7.23, 5.23, 6.66], "N29": [8.1, 3.93, 2.38], "N30": [4.66, 8.51, 6.81], "N31": [4.69, 3.41, 6.43], "N32": [3.4, 6.92, 8.5], "N33": [0.88, 5.75, 4.14], "N34": [4.54, 5.79, 5.53], "N35": [4.69, 3.61, 0.44], "N36": [1.81, 2.39, 0.62], "N37": [10.05, 8.76, 7.19], "N38": [7.55, 8.2, 1.79], "N39": [2.55, 10.18, 0.77], "N40": [6.65, 3.65, 4.76], "N41": [8.69, -0.62, 2.88], "N42": [6.31, 1.79, 1.8], "N43": [3.6, 1.41, 2.37], "N44": [8.1, 1.71, 3.92], "N45": [7.56, 7.81, 6.54], "N46": [8.73, 0.95, 8.56], "N47": [0.87, 8.62, 3.64], "N48": [9.04, 2.95, 6.47], "N49": [3.75, 7.38, 2.89], "N50": [0.96, 0.48, 2.42], "N51": [7.62, 5.99, 4.08], "N52": [3.59, 9.48, 4.52], "N53": [2.67, 10.45, 8.66], "N54": [5.63, 10.14, 2.57], "N55": [8.56, 5.0, 8.76], "N56": [6.17, 7.05, 8.76], "N57": [2.23, 7.42, 0.35], "N58": [7.39, 10.55, 0.2], "N59": [5.56, 5.2, 2.7], "N60": [2.22, 4.71, 9.71], "N61": [8.18, 10.38, 5.86], "N62": [0.71, 9.08, 9.41], "N63": [2.53, 4.99, 1.76], "N64": [6.62, 9.94, 8.14], "Si65": [9.86, 1.98, 7.73], "Si66": [3.51, 10.14, 10.1], "Si67": [7.54, 6.21, 9.46], "Si68": [3.42, 2.16, 3.93], "Si69": [7.61, 0.29, 7.33], "Si70": [-0.07, 7.1, 3.56], "Si71": [3.61, 1.02, 8.36], "Si72": [1.25, 0.56, 5.87], "Si73": [4.93, 6.43, 3.76], "Si74": [6.28, 8.32, 7.52], "Si75": [5.98, 10.22, 9.72], "Si76": [1.0, 5.84, 5.91], "Si77": [5.22, 0.94, 2.8], "Si78": [3.81, 9.92, 6.21], "Si79": [7.52, 7.58, 3.44], "Si80": [2.05, 8.69, 4.9], "Si81": [8.7, 0.21, 4.36], "Si82": [7.75, 2.52, 5.39], "Si83": [1.98, 3.71, 8.28], "Si84": [2.07, 6.41, 9.5], "Si85": [8.74, 4.54, 7.14], "Si86": [10.15, 4.77, 9.37], "Si87": [2.92, 3.82, 0.46], "Si88": [9.01, 7.86, 0.9], "Si89": [2.27, 0.89, 1.43], "Si90": [0.0, 9.91, 2.71], "Si91": [6.99, 4.6, 3.44], "Si92": [5.61, 5.08, 0.93], "Si93": [0.8, 1.6, 3.7], "Si94": [5.21, 1.77, 6.05], "Si95": [1.71, 4.5, 3.22], "Si96": [7.26, 9.9, 1.81], "Si97": [1.07, 9.98, 7.97], "Si98": [3.63, 7.11, 6.8], "Si99": [0.2, 2.86, 1.2], "Si100": [5.88, 4.57, 6.0], "Si101": [3.42, 4.32, 5.73], "Si102": [7.94, 2.22, 2.23], "Si103": [3.22, 6.58, 1.46], "Si104": [8.75, 5.05, 1.27], "Si105": [8.83, 8.81, 6.04], "Si106": [4.71, 7.31, 9.63], "Si107": [1.38, 8.93, 0.37], "Si108": [10.0, 7.84, 8.69], "Si109": [8.15, 6.4, 5.68], "Si110": [8.03, 1.26, 10.16], "Si111": [4.7, 8.87, 3.36], "As112": [5.66, 2.2, 0.15]}}, "gap_in_hse06_ev": 4.19, "gap_in_r2scan_ev": 3.3, "levels": [{"charges": "+1/0", "above_valence_edge_in_hse06_ev": 1.98, "below_conduction_edge_in_hse06_ev": 2.2, "above_valence_edge_in_r2scan_ev": 1.31}, {"charges": "0/−1", "above_valence_edge_in_hse06_ev": 2.16, "below_conduction_edge_in_hse06_ev": 2.03, "above_valence_edge_in_r2scan_ev": 1.63}], "vertical_levels": [{"from_charge": "+1", "to_charge": "0", "above_valence_edge_in_hse06_ev": 3.62, "below_conduction_edge_in_hse06_ev": 0.56}, {"from_charge": "0", "to_charge": "+1", "above_valence_edge_in_hse06_ev": 0.69, "below_conduction_edge_in_hse06_ev": 3.5}, {"from_charge": "0", "to_charge": "−1", "above_valence_edge_in_hse06_ev": 3.32, "below_conduction_edge_in_hse06_ev": 0.86}, {"from_charge": "−1", "to_charge": "0", "above_valence_edge_in_hse06_ev": 0.59, "below_conduction_edge_in_hse06_ev": 3.6}], "u_by_charge_in_hse06_ev": {"0": 0.18}, "states_in_hse06": [{"charge": "+1", "unpaired_electrons": 0, "lowest_of_the_charges_tried_at_fermi_levels": "below 1.98 eV", "formation_energy_in_r2scan_ev": 2.97, "correction_included_in_hse06_ev": 0.31, "bonds_of_the_added_As": "N at 1.68, N at 1.78, N at 1.86, N at 1.96 Å", "unpaired_electrons_tried_in_either_method": [0], "starts": {"HSE06": 1, "r²SCAN": 7}, "largest_force_ev_per_angstrom": 0.007}, {"charge": "0", "unpaired_electrons": 1, "carriers": "on or beside the defect", "lowest_of_the_charges_tried_at_fermi_levels": "above 1.98 eV and below 2.16 eV", "formation_energy_in_r2scan_ev": 4.29, "bonds_of_the_added_As": "N at 1.71, N at 1.81, N at 1.92, N at 2.30 Å", "atoms_with_most_spin": [{"atom": "As112", "spin": 0.37}, {"atom": "N17", "spin": 0.2, "from_the_added_atom_angstrom": 2.3, "bonds": "Si at 1.75, Si at 1.76, Si at 1.79, As at 2.30 Å"}, {"atom": "N35", "spin": 0.12, "from_the_added_atom_angstrom": 1.8, "bonds": "Si at 1.76, Si at 1.78, As at 1.81 Å"}, {"atom": "N42", "spin": 0.11, "from_the_added_atom_angstrom": 1.9, "bonds": "Si at 1.70, Si at 1.72, As at 1.92 Å"}], "unpaired_electrons_tried_in_either_method": [1], "starts": {"HSE06": 1, "r²SCAN": 12}, "largest_force_ev_per_angstrom": 0.016, "relaxed_positions_of_atoms_that_moved_over_0.15_angstrom": {"N4": [-0.02, 11.22, 4.62], "N17": [4.67, 0.48, 9.61], "N35": [4.69, 3.77, 0.5], "N42": [6.4, 1.83, 1.98], "N53": [2.61, 10.37, 8.54], "Si66": [3.49, 10.05, 9.95]}}, {"charge": "−1", "unpaired_electrons": 0, "carriers": "on or beside the defect", "lowest_of_the_charges_tried_at_fermi_levels": "above 2.16 eV", "formation_energy_in_r2scan_ev": 5.92, "correction_included_in_hse06_ev": 0.07, "bonds_of_the_added_As": "N at 1.71, N at 1.86, N at 2.17 Å", "other_minima": [{"uncorrected_energy_over_this_in_hse06_ev": 0.93, "unpaired_electrons": 2, "carriers": "some trapped elsewhere in the film"}], "unpaired_electrons_tried_in_either_method": [0, 2], "starts": {"HSE06": 2, "r²SCAN": 18}, "largest_force_ev_per_angstrom": 0.045, "relaxed_positions_of_atoms_that_moved_over_0.15_angstrom": {"N4": [0.09, 10.88, 4.62], "N14": [1.92, 1.66, 4.87], "N17": [4.68, 0.56, 9.6], "N22": [6.82, 2.5, 10.13], "N38": [7.53, 8.37, 1.82], "N42": [6.86, 1.18, 2.47], "N44": [8.88, 1.88, 4.06], "N54": [5.42, 10.08, 2.47], "Si82": [7.92, 2.54, 5.41], "Si90": [0.05, 9.95, 2.87], "Si93": [0.57, 1.63, 3.73], "Si96": [7.16, 10.2, 1.91], "Si102": [8.21, 2.17, 2.36], "As112": [5.51, 2.1, 0.34]}}]}